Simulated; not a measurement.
{"formula": "CsCu2IBrCl", "space_group": "P2_1/m", "property": "orbital make-up of the electronic states", "method": {"name": "r²SCAN+rVV10, with Löwdin's projections of the states", "program": "our DFT code", "known_error": "In our tests on 61 crystals, our DFT code and VASP agreed within 0.05 eV on a centre and 1 point on a share nine times in ten, but another choice of orbitals often changes a share by 10 to 60% of itself, and typically moves a centre by 0.1 eV, or by 0.3 for an early metal's d and 0.7 for a metal's p."}, "notes": ["Our DFT code projects the states on free atoms' orbitals, made orthogonal by Löwdin's method, and our own script averages over energy, so counts and shares are approximate.", "A shell's centre is the mean energy of the middle 80% of its filled states, over all its element's atoms, and its marks are the means around their 10% and 90% points. Its count includes its share of the bonds, so a formally empty shell has one too.", "Energies are from the valence-band top, and states are counted down to −12 eV, or −17 for Cs 5p, I 5p, Br 4p and Cl 3p. A shell may have gaps between its marks, so its centre is a mean and needn't be a level. Weight in a distant band can pull a mark far out, and the centre too.", "The shares of the highest filled and the lowest empty state are means over any states that are degenerate with them. Those within 0.3 eV can differ, since a flatter band nearby can outweigh that state.", "The empty d shell of Cs isn't projected on, so the other atoms' shares take in part of that weight.", "These states are calculated without spin–orbit coupling, which would split Br 4p, Cs 5p and I 5p.", "The remaining notes are on the crystal's structure and ground state.", "r²SCAN binds monovalent Cu in halides too weakly against divalent Cu and the metal, by 0.3 to 0.5 eV for each Cu atom in our tests against measurement. So it makes the real CuCl, CuBr and CuI unstable, and halides with less Cu too stable.", "r²SCAN+rVV10 puts Cu's and Ag's filled d levels too high, so such a compound's gap is typically 1 to 2 eV too narrow, and can close."], "caution": "Some of these results are doubtful; see the notes after them.", "structure": {"cell": {"a": 7.779, "b": 5.833, "c": 8.09, "beta": 110.15}, "sites": [["Cs", "2e", 0.173, 0.25, 0.3435], ["Cu", "4f", 0.3831, 0.5255, 0.8466], ["I", "2e", 0.6668, 0.25, 0.8903], ["Br", "2e", 0.121, 0.25, 0.7688], ["Cl", "2e", 0.6457, 0.25, 0.3985]], "relaxed_in": "r²SCAN+rVV10", "starting_structure": "a calculated one from the Open Quantum Materials Database"}, "values": {"filled_shells": {"Cs 5p": {"electrons_per_atom": 6.0, "centre_eV": -8.33, "lower_mark_eV": -8.4, "upper_mark_eV": -8.1}, "Cu 3d": {"electrons_per_atom": 9.9, "centre_eV": -1.32, "lower_mark_eV": -3.3, "upper_mark_eV": -0.4}, "I 5p": {"electrons_per_atom": 5.4, "centre_eV": -3.57, "lower_mark_eV": -5.3, "upper_mark_eV": -0.5}, "Br 4p": {"electrons_per_atom": 5.7, "centre_eV": -3.08, "lower_mark_eV": -4.5, "upper_mark_eV": -0.8}, "Cl 3p": {"electrons_per_atom": 5.7, "centre_eV": -3.79, "lower_mark_eV": -5.1, "upper_mark_eV": -1.3}}, "shares_within_0.3_eV_of_the_valence_band_top_percent": {"Cu 3d": 66, "I 5p": 17, "Cl 3p": 8, "Br 4p": 7, "the rest": 2}, "shares_within_0.3_eV_of_the_conduction_band_bottom_percent": {"I 5p": 12, "Cl 3p": 3, "Cu 3d": 2, "Br 4p": 2, "the rest": 81}, "shares_of_the_highest_filled_state_percent": {"Cu 3d": 57, "I 5p": 31, "Cl 3p": 7, "Br 4p": 4, "the rest": 1}, "shares_of_the_lowest_empty_state_percent": {"I 5p": 10, "Cu 3d": 2, "Cl 3p": 2, "Br 4p": 1, "the rest": 85}}, "ground_state": {"method": "r²SCAN+rVV10", "program": "our DFT code", "energy_above_hull_meV_per_atom": 4, "magnetic_order": "none"}, "notes_on_the_results": {"notes": ["The highest energy at which Cs 5p holds most of the states is −8.23 eV, and the next band begins 2.40 eV above that.", "The rest of the states lies in shells that aren't named, such as most elements' outer s, or in no orbital, as between the atoms. At the conduction-band bottom it is so large that the named shells are a poor description. Most metals' empty p shells aren't projected on, so their neighbours' counts and shares take in part of that weight."]}, "run_times": {"this_property": ["Our DFT code, r²SCAN+rVV10 single point with density of states (12 atoms, 80 k-points, 640-point k-mesh for the density of states): 24 s on 16 vCPUs (AMD EPYC)."]}}